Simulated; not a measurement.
{"formula": "La2MnO6", "space_group": "C2/c", "property": "lattice thermal conductivity", "of": {"temperature_K": 300}, "method": {"name": "the phonons' Boltzmann equation with three-phonon, four-phonon and isotope scattering but none by spins, and wave-like tunnelling between branches, on forces from r²SCAN+U", "program": "The DFT code, phono3py 4.13 and FourPhonon 1.3, with our own scripts for the force constants", "known_error": "In our test of r²SCAN near 300 K on 44 crystals that are bonded in three dimensions, it lay typically 13% above single crystals' measured values and 50% above polycrystals', and one in ten was off by a factor of 2. None of those was a metal or a magnet, or held hydrogen."}, "notes": ["The crystal is taken as perfectly ordered, and any mixing of its elements on one kind of site, as in a solid solution, would usually lower the conductivity, and greatly if their masses differ widely.", "The conductivity is a mean over directions, for the perfect lattice as it is at 0 K, whether or not that survives to this temperature.", "The force constants were fitted to the forces in 38 randomly displaced supercells, with Born charges found by perturbation theory with PBEsol+U, on the crystal as relaxed in that, with a U of 3.9 eV on Mn.", "The strongest bonds set the cubic forces' share, which says little of a loosely held atom.", "The carriers' medians are weighted by the heat that each mode carries, and that of the free path needn't be the product of the other two. These medians follow whichever modes still carry the heat, so more scattering can raise them.", "Branches are counted from the lowest at each wavevector.", "The phonons' mesh has 462 wavevectors, and a listed mode's share of the heat is that of all its equivalent wavevectors together. The modes nearest Γ also stand for the longer waves that the mesh misses, so their shares, and those of the lowest frequencies, depend on the mesh.", "Tunnelling between branches is in the conductivity, and is left out of the shares of the heat and of the medians.", "The heat capacity and the diffusivity too are the vibrations' alone.", "Wavevectors q are in the reciprocal axes of the conventional cell.", "The remaining notes are on the crystal's structure and ground state.", "In our tests on oxides, the gap in r²SCAN with a U missed measured ones by 0.5 eV on average, and was about as often too wide as too narrow.", "r²SCAN+U can choose the wrong magnetic order, or give one to a crystal that really has none."], "caution": "Some of these results are doubtful; see the notes after them.", "structure": {"cell": {"a": 14.524, "b": 4.365, "c": 8.439, "beta": 107.08}, "sites": [["La", "8f", 0.1689, 0.0073, 0.0844], ["Mn", "4e", 0, 0.4609, 0.25], ["O", "8f", 0.0012, 0.2366, 0.4067], ["O", "8f", 0.096, 0.3225, 0.7965], ["O", "8f", 0.2439, 0.4818, 0.622]], "relaxed_in": "r²SCAN+U (U = 1.7 eV on Mn)", "starting_structure": "a guess, made by putting other elements into another crystal's structure, and relaxing or resizing it with learned potentials"}, "values": {"conductivity_W_per_m_K": 3.0, "conductivity_by_axis_W_per_m_K": {"a": 2.3, "b": 3.3, "c": 3.6}, "principal_conductivities_W_per_m_K": [2.2, 3.3, 3.6], "isotopically_pure_conductivity_W_per_m_K": 3.0, "conductivity_in_100_nm_grains_W_per_m_K": 2.4, "conductivity_by_axis_within_one_100_nm_grain_W_per_m_K": {"a": 1.8, "b": 2.6, "c": 2.9}, "frequency_below_which_heat_is_carried_in_100_nm_grains_cm-1": {"50%": 68, "90%": 315}, "percent_of_heat_by_the_lowest_three_branches_in_100_nm_grains": 58, "lattice_thermal_diffusivity_mm2_per_s": 1.3, "isochoric_heat_capacity_MJ_per_m3_K": 2.3, "heat_carriers": {"median_free_path_nm": 20, "median_speed_km_per_s": 2.5, "median_lifetime_ps": 6.9, "percent_of_heat_capacity_that_carries_half_the_heat": 0.99}, "frequency_below_which_heat_is_carried_cm-1": {"50%": 57, "90%": 258}, "percent_of_heat_by_frequency_cm-1": {"0 to 50": 42, "50 to 100": 37, "100 to 150": 9, "150 to 200": 3, "200 to 250": 0, "250 to 300": 2, "300 to 350": 3, "350 to 400": 2, "over 400": 4}, "percent_of_heat_by_branch": {"1": 18, "2": 26, "3": 23, "4": 6, "5": 3, "6": 2, "7 to 54": 21}, "modes_that_carry_the_most_heat": [{"branch": 3, "at": "q = (0, 1/11, 0)", "equivalent_wavevectors": 2, "frequency_cm-1": 37, "speed_km_per_s": 5.2, "lifetime_ps": 24, "percent_of_heat": 3.2}, {"branch": 3, "at": "q = (0, 1/11, 1/7)", "equivalent_wavevectors": 4, "frequency_cm-1": 51, "speed_km_per_s": 5.3, "lifetime_ps": 13, "percent_of_heat": 2.9}, {"branch": 3, "at": "q = (0, 0, 1/7)", "equivalent_wavevectors": 2, "frequency_cm-1": 32, "speed_km_per_s": 5.2, "lifetime_ps": 27, "percent_of_heat": 2.8}, {"branch": 3, "at": "q = (1/3, 0, 0)", "equivalent_wavevectors": 2, "frequency_cm-1": 39, "speed_km_per_s": 4.8, "lifetime_ps": 17, "percent_of_heat": 2.1}, {"branch": 2, "at": "q = (0, 1/11, 0)", "equivalent_wavevectors": 2, "frequency_cm-1": 23, "speed_km_per_s": 3.3, "lifetime_ps": 39, "percent_of_heat": 2.0}, {"branch": 2, "at": "q = (0, 1/11, 1/7)", "equivalent_wavevectors": 4, "frequency_cm-1": 24, "speed_km_per_s": 2.6, "lifetime_ps": 37, "percent_of_heat": 2.0}, {"branch": 2, "at": "q = (0, 0, 1/7)", "equivalent_wavevectors": 2, "frequency_cm-1": 19, "speed_km_per_s": 3.2, "lifetime_ps": 43, "percent_of_heat": 1.6}, {"branch": 3, "at": "q = (1/3, 0, −1/7)", "equivalent_wavevectors": 2, "frequency_cm-1": 45, "speed_km_per_s": 5.1, "lifetime_ps": 11, "percent_of_heat": 1.5}], "heat_capacity_weighted_anharmonic_linewidth_percent_of_frequency": 3.0, "cubic_forces_at_classical_thermal_displacements_percent_of_harmonic": 15, "four_phonon_percent_of_heat_carrying_phonons_scattering": 15, "tunnelling_percent_of_conductivity": 11}, "ground_state": {"method": "r²SCAN+U", "program": "dft", "energy_above_hull_meV_per_atom": 87, "magnetic_order": "antiferromagnetic", "kind_of_order_is_decided_in_this_method": false}, "notes_on_the_results": {"notes": ["Those differ slightly, which adds to the error of any difference between the runs, and can by itself fail a check.", "The direction of the lowest principal value lies 1° from the normal to b and c.", "The forces are those of the antiferromagnetic state that was calculated, at 0 K. Its spins or orbitals then have less symmetry than the crystal, so the fit averages the force constants over their domains, and misses the harmonic forces by 1.0%. Heat that the spins carry is left out, and so is their scattering of phonons. That scattering would lower the lattice's part, above all where the spins are disordered. In our test at 300 K, MnF₂, MnO and MnTe, and NiO and Fe₂O₃ with a U, came out at 0.7 to 1.4 times their measured conductivities, but Cr₂O₃ at 3.4 times.", "The conductivity would be 25% higher without four-phonon scattering, and unchanged in the relaxation-time approximation.", "Our own correction for the longest sound waves, which phono3py's mesh samples poorly, gives 12% of the conductivity.", "The grains' walls are taken to scatter every phonon. The conductivity in grains includes 0.33 W/(m K) of tunnelling, which was calculated again with the walls' scattering added to the modes' widths. The values by axis within one grain include tunnelling.", "Tunnelling isn't calculated again for the mean values without four-phonon scattering and with one isotope of each element, but is held at 0.33 W/(m K).", "By the fitted force constants, the lowest optical mode at Γ is 83 cm⁻¹, with 78% of its kinetic energy on La and 14% on O; and the lowest mode of the waves that double the cell, at the zone-boundary point q = (1, 0, 0), is 48 cm⁻¹, moving the atoms mostly along b, with 89% of its kinetic energy on La and 11% on O. A mode can be low because its atoms are heavy, so these shares needn't show which atom is held most loosely.", "A separate calculation of its harmonic spectrum, by frozen waves, found no imaginary mode at its own wavevectors.", "The remaining notes are on the crystal's structure and ground state.", "The magnetic order is undecided, since the lowest states are too close to rank with confidence.", "The gap depends on the order: in r²SCAN+U and on the same k-points, another state, with a net moment of 1.0 μB per formula unit, has a gap that is 0.41 eV narrower."]}, "run_times": {"this_property": ["Drawing of randomly displaced supercells: 3 s on 4 vCPUs (Intel Xeon).", "r²SCAN+U single point, 35 runs (spin-polarised): from 47 s (108 atoms, 4 k-points) to 16 min (180 atoms, 9 k-points) on 16 vCPUs, summing to 2.6 h.", "r²SCAN+U single point (180 atoms, 4 k-points, spin-polarised): 6.7 min on 32 vCPUs (AMD EPYC).", "r²SCAN+U single point, 3 runs (180 atoms, 4 k-points, spin-polarised): 6.8 to 8.1 min each on 32 vCPUs (AMD EPYC), summing to 22 min.", "r²SCAN+U single point, 5 runs (spin-polarised): from 5.7 min (108 atoms, 4 k-points) to 12 min (180 atoms, 2 k-points) on 16 vCPUs (AMD EPYC), summing to 45 min.", "PBEsol+U single point, 4 runs (36 atoms, spin-polarised): from 12 s (18 k-points) to 69 s (96 k-points) on 16 vCPUs (AMD EPYC), summing to 2.2 min.", "PBEsol+U search for the lowest filling of the orbitals (36 atoms, 8 k-points, spin-polarised, light settings): 3.6 min on 4 vCPUs (AMD EPYC).", "PBEsol+U relaxation (36 atoms, 36 k-points, spin-polarised, 6 steps): 39 s on 16 vCPUs (AMD EPYC).", "PBEsol+U single point with band energies, 3 runs (36 atoms, 80 k-points, spin-polarised): from 46 s (bands at 30 k-points) to 1.7 min (bands at 162 k-points) on 16 vCPUs (AMD EPYC), summing to 3.5 min.", "PBEsol+U DFPT permittivity and Born charges with their ground state (36 atoms, 80 k-points, further k-points of its own for the field's response, spin-polarised): 5.0 min on 16 vCPUs (AMD EPYC).", "phono3py and FourPhonon, phonon Boltzmann transport with three-phonon scattering and randomly sampled four-phonon processes, after a fit of force constants to given forces (18 atoms, 462 three-phonon q-points): 7.5 min on 16 vCPUs (AMD EPYC).", "Together these used 74 vCPU-hours."]}}